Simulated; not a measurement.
{"formula": "Mg3Te2Se", "space_group": "Cc", "property": "point defect", "of": {"defect": "Se vacancy"}, "method": {"name": "HSE06 supercell at one k-point, with the atoms held where r²SCAN+rVV10 left them after a search in PBEsol, and corrected for its size", "program": "VASP 6.6.1, with our DFT code for the band gap and the permittivities, and pydefect 0.10.1 for the correction", "known_error": "Seven anion vacancies' levels were 0.5 eV from measured ones on average."}, "notes": ["Charges from +2 to −4 were calculated, in a supercell of 48 atoms whose images lie 11.7 Å apart. There, at one mean-value k-point, away from Γ, VASP relaxed 22 defect structures with PBEsol, and then, with r²SCAN+rVV10, the best at each charge that the defect held. A relaxation stops, often at its first step in the second functional, once it is predicted to gain under 4 meV more in the first or 8 meV in the second, and that gain is counted. One that runs out of steps may have up to 50 meV left. The size correction (after Kumagai and Oba) uses a static permittivity of 7.1.", "The remaining notes are on the crystal's structure and ground state.", "The gap in r²SCAN+rVV10 is typically 20 to 30% too narrow, by our tests.", "With spin–orbit coupling a gap in r²SCAN+rVV10 is usually too narrow, so it needn't be nearer the real one than the gap without."], "caution": "Some of these results are doubtful; see the notes after them.", "structure": {"cell": {"a": 7.672, "b": 13.301, "c": 7.658, "beta": 109.33}, "sites": [["Mg", "4a", 0, 0.0735, 0], ["Mg", "4a", 0.0055, 0.239, 0.5225], ["Mg", "4a", 0.0302, 0.416, 0.023], ["Te", "4a", 0.3851, 0.0843, 0.1393], ["Te", "4a", 0.3874, 0.254, 0.6392], ["Se", "4a", 0.3868, 0.4202, 0.1406]], "relaxed_in": "r²SCAN+rVV10", "starting_structure": "a calculated one from the Alexandria database"}, "values": {"host_band_gap_eV": 3.2, "stable_charges": [2, 0, -1], "transition_levels": [{"charges": "+2/0", "above_valence_band_eV": 1.56, "below_conduction_band_eV": 1.64}, {"charges": "0/-1", "above_valence_band_eV": 2.98, "below_conduction_band_eV": 0.22}]}, "ground_state": {"method": "r²SCAN+rVV10", "program": "our DFT code", "energy_above_hull_meV_per_atom": 18, "magnetic_order": "none"}, "notes_on_the_results": {"notes": ["VASP then ran HSE06 on five of the defect's structures and on the perfect cell, with the atoms held. Those are the states that were stable in r²SCAN or might become so, and the hybrid hasn't tested any other charge. The valence-band top is the perfect cell's highest level, moved by r²SCAN's step from its k-point to the true top, and the gap of 3.2 eV is HSE06's by our DFT code. These values leave out spin–orbit coupling, which narrows the ground state's gap by 0.19 eV.", "As the Fermi level rises through the gap, the defect's charge goes from +2 to 0, then −1. (+2/0) lies 1.56 eV above the valence-band top and 1.64 eV below the conduction-band bottom. It takes more than one electron at once (negative U), and there the charge +1 lies 0.17 eV higher. (0/−1) lies 2.98 eV above the valence-band top and 0.22 eV below the conduction-band bottom.", "Counting from the valence-band top, the study from r²SCAN+rVV10's energies, in the same gap, has (+2/0) at 1.45 eV; (0/−1) at 2.95 eV.", "At a charge of +2, its 4 nearest Mg (at first 2.59 Å away) move about 0.75 Å outwards. At a charge of 0, its 4 nearest Mg (at first 2.59 Å away) move about 0.3 Å inwards. At a charge of −1, with one unpaired electron and 54% of the atoms' spin on four Mg, its 4 nearest Mg (at first 2.59 Å away) move by 0.3 to 0.5 Å inwards.", "HSE06 often makes so wide a gap too narrow, by a few tenths of an eV or, in the widest, by over 2 eV, so levels may lie further from one edge or both than is given, and one just inside the true gap may be missed."]}, "run_times": {"this_property": ["Our DFT code, r²SCAN single point, 2 runs (12 atoms): 9 s (3×3×3 k-mesh) and 24 s (5×5×5 k-mesh) on 4 vCPUs (AMD EPYC).", "Our DFT code, r²SCAN single point with band energies (12 atoms, 3×3×3 k-mesh, bands at 72 k-points): 13 s on 16 vCPUs (AMD EPYC).", "Our DFT code, r²SCAN single point with band energies (12 atoms, 3×3×3 k-mesh, bands at 13 k-points): 17 s on 4 vCPUs (AMD EPYC).", "Our DFT code, HSE06 single point with band energies (12 atoms, 20 k-points, bands at 2 k-points): 1.7 min on 16 vCPUs (AMD EPYC).", "Our DFT code, r²SCAN single point with band energies (12 atoms, 4×4×4 k-mesh, bands at 4 k-points): 24 s on 4 vCPUs (AMD EPYC).", "Our DFT code, r²SCAN DFPT Γ-point phonons, permittivity and Born charges with their ground state (12 atoms, 3×3×3 k-mesh, further k-points of its own for the field's response): 80 s on 16 vCPUs (AMD EPYC).", "pydefect, finite-size charge corrections, 30 runs: 2 to 3 s each on 4 vCPUs, summing to 71 s.", "Its runs, timed or not, include those on the perfect crystal, and the semilocal search for the defect's structures."]}}